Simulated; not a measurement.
{"series": "CO* → C* + O* on Ir(111)", "what_changes": "the layer that covers the face", "about": "These values are gathered from the members' own records, and the series may have further members that aren't given here. A pair of members is compared in the methods that have both. The methods disagree on it if two put it in opposite orders, each by more than any stated margin, and it's otherwise too close to tell if one is within that margin. Signs are counted likewise. A percentage is null where the mean size is within the margin. Agreement between methods doesn't show that they're right.", "quantities": [{"quantity": "the top above the free molecule, in eV", "methods_and_checks": ["Plane-wave PAW DFT. rev-vdW-DF2 made the structures and vibrations, from starts that learned potentials proposed, and r²SCAN+rVV10, optB88-vdW and RPBE are single points on those structures. optB88-vdW is close kin to rev-vdW-DF2, so their agreement shows little. RPBE has no dispersion, so it binds large fragments too weakly, to the slab and to each other. A star marks what is adsorbed. Energies are electronic, with no zero-point energy unless they say so. PET-MAD ran with D3 dispersion. A covered cell keeps its whole layer, and no barrier to getting through that is counted. Against 15 barriers of small molecules on Ru, Rh, Ir and NiAl, derived from measurements (three are those of functionals that match molecular beams, one of them RPBE), the mean absolute error was 0.41 eV (46% of the mean size) in rev-vdW-DF2, 0.50 (55%) in r²SCAN+rVV10, 0.35 (39%) in optB88-vdW and 0.16 (18%) in RPBE. On average rev-vdW-DF2 put the 7 from the gas 0.56 eV (77%) too low, the 5 splittings on the surface 0.29 eV (31%) too low and the 3 recombinations 0.28 eV (22%) too high. In rev-vdW-DF2, 29 differences between them of over 0.2 eV (0.87 on average) were 58% off, and 86% had the right sign. So rev-vdW-DF2 missed our pass mark (0.2 eV and 25%, with differences under 50% off and 85% right in sign). RPBE met it. Trends between faces are barely tested. No measured case had a halogen, a precursor or a large ligand, or was on Mo or a silicide. That check is of clean faces. Among spectators only two values were checked, water's binding among O on Ru and CO's barrier to burning among O on Rh (with 0.44 of a layer, against the measured 0.5), and the mean absolute error was 0.18 eV (20% of the mean size) in rev-vdW-DF2, 0.33 (37%) in r²SCAN+rVV10, 0.18 (21%) in optB88-vdW and 0.27 (30%) in RPBE. These are too few for a pass."], "members": [{"member": "none", "rev-vdW-DF2": 0.94, "r²SCAN+rVV10": 0.82, "optB88-vdW": 1.1, "RPBE": 1.69}, {"member": "C*, 4 in the cell, or 3.9 a nm²", "note": "Its own record lists doubts.", "rev-vdW-DF2": 1.82, "r²SCAN+rVV10": 1.77, "optB88-vdW": 1.96, "RPBE": 2.58}, {"member": "CH*, 4 in the cell, or 3.9 a nm²", "rev-vdW-DF2": 1.41, "r²SCAN+rVV10": 1.31, "optB88-vdW": 1.55, "RPBE": 2.19}, {"member": "CO*, 4 in the cell, or 3.9 a nm²", "rev-vdW-DF2": 1.23, "r²SCAN+rVV10": 1.1, "optB88-vdW": 1.38, "RPBE": 2.07}, {"member": "CO*, 8 in the cell, or 7.8 a nm²", "note": "Its own record lists doubts. ", "rev-vdW-DF2": 1.66, "r²SCAN+rVV10": 1.56, "optB88-vdW": 1.81, "RPBE": 2.69}], "agreement": {"margin": 0.05, "all methods but RPBE": {"on_each_member's_sign": {"agree": 5, "disagree": 0}, "on_each_pair's_order": {"agree": 10, "disagree": 0}}, "all methods": {"on_each_member's_sign": {"agree": 5, "disagree": 0}, "on_each_pair's_order": {"agree": 9, "disagree": 1}}, "r²SCAN+rVV10 against rev-vdW-DF2": {"on_each_member's_sign": {"agree": 5, "disagree": 0}, "on_each_pair's_order": {"agree": 10, "disagree": 0}, "mean_difference": -0.1, "mean_absolute_difference_as_percent_of_the_mean_size": 7.1, "mean_absolute_difference_in_changes_between_members_as_percent_of_their_mean_size": 8.2}, "optB88-vdW against rev-vdW-DF2": {"on_each_member's_sign": {"agree": 5, "disagree": 0}, "on_each_pair's_order": {"agree": 10, "disagree": 0}, "mean_difference": 0.148, "mean_absolute_difference_as_percent_of_the_mean_size": 10.5, "mean_absolute_difference_in_changes_between_members_as_percent_of_their_mean_size": 2.3}, "RPBE against rev-vdW-DF2": {"on_each_member's_sign": {"agree": 5, "disagree": 0}, "on_each_pair's_order": {"agree": 9, "disagree": 1}, "mean_difference": 0.832, "mean_absolute_difference_as_percent_of_the_mean_size": 58.9, "mean_absolute_difference_in_changes_between_members_as_percent_of_their_mean_size": 29.2}}}]}